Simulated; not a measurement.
{"formula": "TiCr3Ni12", "space_group": "P4/mmm", "property": "magnetic ground state among collinear orders", "method": {"name": "r²SCAN", "program": "dft", "known_error": "On metals of V to Ni other than oxides and halides in our tests, it told rightly whether a magnet has a net moment or is an antiferromagnet in 82 of 96, made strong magnets' net moments 14% too large on average, and gave moments to 13 of 22 that have no magnetic order. Its competing phases and elements may have used any of our builds. Put on one zero, their energies agreed within 0.13 meV per atom in nine of ten, but about one magnetic run in fifty ended in another state."}, "notes": ["The moments are spins alone, and a site's is that within a sphere whose radius is about 0.4 of its atom's shortest bond.", "A label such as Cr1 counts that element's sites, in the structure's order.", "The polarisation is averaged over about 0.1 eV.", "Moments that are too large can reverse the polarisation's sign, as they do in iron.", "r²SCAN puts the magnetic metals Cr, Fe and Co too low in energy beside many of their compounds, so one that has been made can seem unstable, most of all where that element is among its competing phases.", "In our tests r²SCAN made most magnetic metals' net moments too large, a few by over half. A weak moment can be several times too large, and even a large one may not be real."], "caution": "Some of these results are doubtful; see the notes after them.", "structure": {"cell": {"a": 3.54, "c": 14.161}, "sites": [["Ti", "1a", 0, 0, 0], ["Cr", "1b", 0, 0, 0.5], ["Cr", "2g", 0, 0, 0.2528], ["Ni", "1c", 0.5, 0.5, 0], ["Ni", "1d", 0.5, 0.5, 0.5], ["Ni", "2h", 0.5, 0.5, 0.2509], ["Ni", "4i", 0, 0.5, 0.1267], ["Ni", "4i", 0, 0.5, 0.3754]], "relaxed_in": "r²SCAN", "starting_structure": "a calculated one from the Alexandria database"}, "values": {"magnetic_order": "ferromagnetic", "kind_of_order_is_decided_in_this_method": false, "net_moment_μB_per_formula_unit": 6.77, "magnetisation_T": 0.44, "site_moments_μB": {"Cr1": 2.63, "Cr2": 2.54, "Ni1": -0.07, "Ni2": -0.19, "Ni3": -0.15, "Ni4": -0.06, "Ni5": -0.18}, "spin_polarisation_at_fermi_level_percent": 86, "list_of_orders": [{"order": "parallel spins", "energy_meV_per_magnetic_atom": 0}, {"order": "spins opposed in none of the Cr1–Cr2 pairs at 3.50 Å, none of the Cr1–Cr1 pairs at 3.54 Å and all of the Cr2–Cr2 pairs at 7.16 Å", "energy_meV_per_magnetic_atom": 2.8}, {"order": "spins opposed in all of the Cr1–Cr2 pairs at 3.50 Å, all of the Cr1–Cr1 pairs at 3.54 Å and all of the Cr2–Cr2 pairs at 7.16 Å", "energy_meV_per_magnetic_atom": 45}]}, "ground_state": {"method": "r²SCAN", "program": "dft", "energy_above_hull_meV_per_atom": 26}, "notes_on_the_results": {"notes": ["By their coarse meshes of k-points, the list's energies can be several meV off.", "The magnetic order is undecided, since the lowest states are too close to rank with confidence. One of them has opposed spins and no net moment, and the values are for another.", "This is the lowest state found from 16 collinear starts. The list's distances and energies, per Cr, are from rougher runs with fewer k-points, on the structure relaxed from parallel spins. With the two compared states relaxed and with the full k-points, the best other state lies 3.7 meV per Cr higher. The list leaves out further states, from +47 up."]}}